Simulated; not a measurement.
{"material": "amorphous Si₀.₈Mg₀.₂O₁.₈ on GaN", "family": "amorphous insulators on GaN and silicon carbide", "design": {"channel": "GaN", "host": "Si", "guest": "Mg", "share": 0.2, "nitrogen": 0}, "what": "one cell of amorphous Si₀.₈Mg₀.₂O₁.₈", "formula": "Mg8O72Si32", "method": "Quenched from the melt with the learned potential PET-MAD, which also gave the vibrations, and relaxed with its cell in r²SCAN (our DFT code). The gap with vibrations is from one snapshot, so its difference from the gap at rest is noisy. A gap is at Γ. It passes over one filled level for every 20 anions, and up to as many empty ones that are spread over fewer than ten atoms. The optical permittivity is from r²SCAN in VASP.", "check_against_measurements": {"summary": "Barriers for holes were compared with 18 photoemission values from three groups, mostly of simple oxides on GaN. A change of insulator within one group's values was 0.63 eV off, against 1.03 eV for predicting no change, but among the metal oxides alone it was hardly better than predicting no change. Barriers for electrons failed the same check (1.6 eV off, no better than no change), and oxynitrides, the interface's own dipole and the other properties are unchecked.", "properties": {"barrier for holes": {"bar": "missed, with an error in a change of 0.63 eV, where 0.5 was allowed and predicting no change gives 1.03", "least_change_taken_as_resolved": "0.65 eV"}}, "failed": {"barrier for electrons": "an error in a change of 1.63 eV, against a bar of 0.50 and 1.60 for predicting no change"}}, "known_limit": "Against 12 measured cases on GaN and SiC, ten of this method's conduction edges were within about 0.8 eV, as often high as low. MgO's was about 3 eV too low, and that of an oxide of Al and Ti 1.5 eV too high. So a change in the barrier for electrons between insulators was no better than predicting none.", "caveats": ["By our own rule, a cell is partly crystallised if its cations' strongest Bragg peak is over half a perfect crystal's. Glassy ones have 0.15 to 0.4 of it, and some lie between.", "The hybrid's gaps of these glasses can miss those of real films by about 2 eV either way. Silica's is 9.9 eV against a measured 8.9 (Afanas'ev and Stesmans, 2000), and MgO's barriers on GaN are 2.3 eV for holes and 0.1 for electrons, against a measured 1.2 and 2.8 (Supardan and colleagues, 2019)."], "quench_ps": 13.8, "partly_crystallised": false, "density_g_cm3": 2.093, "optical_permittivity_zz": 2.063, "gap_ev": {"r2scan": 5.092, "hse06": 6.123, "dielectric_dependent_pbe0": 9.221, "dielectric_dependent_pbe0_with_vibrations": 8.743}, "cations": {"Mg": {"anions_around": 4.375, "median_bond_angstrom": 2.009}, "Si": {"anions_around": 4.031, "median_bond_angstrom": 1.627}}, "largest_force_left_ev_angstrom": 0.024, "structure_from_learned_potential": {"lattice_angstrom": [[12.14, 0.0, 0.0], [0.0, 12.14, 0.0], [0.0, 0.0, 12.14]], "sites_fractional": [["O", 0.8828, 0.3228, 0.7756], ["O", 0.4183, 0.8862, 0.9918], ["O", 0.4368, 0.4498, 0.8484], ["Si", 0.8251, 0.9742, 0.3526], ["Si", 0.3697, 0.5451, 0.9196], ["O", 0.9053, 0.4687, 0.9387], ["O", 0.0005, 0.2045, 0.1638], ["Si", 0.393, 0.8056, 0.2824], ["Si", 0.8594, 0.4518, 0.0627], ["O", 0.2285, 0.2563, 0.2953], ["Mg", 0.7296, 0.8387, 0.5426], ["O", 0.3553, 0.9085, 0.2047], ["O", 0.0691, 0.4482, 0.8071], ["Si", 0.5332, 0.1419, 0.4215], ["Si", 0.5107, 0.9837, 0.6052], ["Si", 0.6609, 0.8774, 0.778], ["Si", 0.8397, 0.6992, 0.775], ["O", 0.7044, 0.2261, 0.6866], ["Si", 0.6487, 0.5368, 0.8083], ["O", 0.7272, 0.2228, 0.9025], ["O", 0.2984, 0.2918, 0.7962], ["O", 0.5109, 0.2879, 0.7418], ["Si", 0.0313, 0.6718, 0.634], ["Si", 0.2051, 0.6485, 0.4877], ["O", 0.1262, 0.6045, 0.1891], ["O", 0.8873, 0.103, 0.0488], ["O", 0.4073, 0.6756, 0.9108], ["Mg", 0.8542, 0.786, 0.2099], ["O", 0.5604, 0.8071, 0.8334], ["O", 0.451, 0.2525, 0.9566], ["O", 0.5567, 0.5821, 0.1515], ["O", 0.105, 0.5865, 0.5531], ["O", 0.6703, 0.6907, 0.5311], ["O", 0.4633, 0.7122, 0.5855], ["O", 0.9118, 0.0668, 0.2953], ["Si", 0.3642, 0.2151, 0.0586], ["Si", 0.6235, 0.5143, 0.0545], ["O", 0.5949, 0.5563, 0.9313], ["O", 0.7182, 0.7244, 0.1976], ["O", 0.0891, 0.6227, 0.9499], ["O", 0.5714, 0.758, 0.0434], ["Si", 0.7507, 0.2936, 0.7921], ["O", 0.1466, 0.7101, 0.381], ["O", 0.911, 0.6339, 0.6828], ["O", 0.4096, 0.2816, 0.1738], ["O", 0.5151, 0.7636, 0.2612], ["Si", 0.4875, 0.7791, 0.9432], ["Si", 0.4274, 0.9614, 0.1036], ["O", 0.2385, 0.2361, 0.0449], ["O", 0.3777, 0.8289, 0.4119], ["Si", 0.3902, 0.4749, 0.4659], ["O", 0.9536, 0.4818, 0.1509], ["O", 0.3385, 0.4099, 0.5658], ["O", 0.0084, 0.7784, 0.564], ["O", 0.3887, 0.0848, 0.0776], ["Mg", 0.6187, 0.2572, 0.0197], ["Si", 0.3752, 0.7996, 0.5434], ["O", 0.7683, 0.9788, 0.4699], ["Mg", 0.1594, 0.1919, 0.172], ["O", 0.9483, 0.6921, 0.0879], ["O", 0.5475, 0.9676, 0.1595], ["Si", 0.6391, 0.0533, 0.2052], ["O", 0.2547, 0.7455, 0.5653], ["O", 0.5246, 0.0198, 0.4773], ["O", 0.0, 0.2778, 0.9485], ["O", 0.3978, 0.9128, 0.6116], ["O", 0.1077, 0.664, 0.745], ["O", 0.9194, 0.7452, 0.8738], ["O", 0.8891, 0.8581, 0.3486], ["O", 0.5116, 0.5288, 0.4911], ["Si", 0.9672, 0.3779, 0.8625], ["Si", 0.355, 0.2784, 0.3038], ["Si", 0.992, 0.6033, 0.1857], ["Si", 0.5748, 0.2098, 0.6555], ["O", 0.0772, 0.8387, 0.9965], ["O", 0.6663, 0.1262, 0.097], ["Mg", 0.4397, 0.4508, 0.1615], ["Si", 0.5654, 0.6252, 0.5727], ["O", 0.7039, 0.9702, 0.8563], ["Mg", 0.7469, 0.0725, 0.9627], ["O", 0.8331, 0.3211, 0.0802], ["Si", 0.9304, 0.2331, 0.0533], ["O", 0.094, 0.0284, 0.1404], ["O", 0.3122, 0.706, 0.2408], ["O", 0.3529, 0.5067, 0.042], ["Mg", 0.2722, 0.4134, 0.7045], ["Si", 0.4192, 0.3152, 0.8357], ["O", 0.6884, 0.4104, 0.8052], ["Si", 0.1278, 0.5693, 0.8353], ["O", 0.6154, 0.9094, 0.6504], ["O", 0.7537, 0.5264, 0.0773], ["O", 0.1271, 0.822, 0.207], ["O", 0.5829, 0.5708, 0.698], ["O", 0.5798, 0.394, 0.0808], ["O", 0.7563, 0.6124, 0.824], ["O", 0.2574, 0.5383, 0.8337], ["Si", 0.007, 0.726, 0.9707], ["O", 0.607, 0.1323, 0.3102], ["O", 0.9359, 0.9198, 0.139], ["O", 0.3009, 0.574, 0.4364], ["Si", 0.0676, 0.8972, 0.1163], ["Si", 0.9566, 0.0621, 0.1688], ["Mg", 0.9867, 0.7561, 0.4106], ["O", 0.5166, 0.0913, 0.6817], ["O", 0.5697, 0.225, 0.5216], ["O", 0.4158, 0.1865, 0.3781], ["Si", 0.5955, 0.7141, 0.1675], ["O", 0.7359, 0.9726, 0.2481], ["O", 0.7671, 0.8031, 0.7277], ["O", 0.3977, 0.4051, 0.3437], ["O", 0.9409, 0.6572, 0.2919], ["Si", 0.1817, 0.7079, 0.2501]]}, "structure_after_r2scan": {"lattice_angstrom": [[12.752, -0.201, -0.038], [-0.201, 12.195, -0.092], [-0.038, -0.092, 11.456]], "sites_fractional": [["O", 0.8861, 0.3221, 0.7673], ["O", 0.4338, 0.875, 0.9802], ["O", 0.4176, 0.4463, 0.8347], ["Si", 0.8186, 0.9886, 0.3639], ["Si", 0.3672, 0.5416, 0.9194], ["O", 0.9029, 0.4661, 0.9437], ["O", 0.0058, 0.2069, 0.1755], ["Si", 0.391, 0.8003, 0.281], ["Si", 0.8575, 0.4522, 0.0749], ["O", 0.2293, 0.2489, 0.2953], ["Mg", 0.7245, 0.8425, 0.5225], ["O", 0.3719, 0.9091, 0.2043], ["O", 0.0663, 0.4468, 0.8126], ["Si", 0.5235, 0.1386, 0.4151], ["Si", 0.5152, 0.981, 0.609], ["Si", 0.6681, 0.8709, 0.7704], ["Si", 0.8398, 0.7019, 0.7615], ["O", 0.7073, 0.2255, 0.6757], ["Si", 0.6582, 0.5348, 0.7972], ["O", 0.7329, 0.2316, 0.9003], ["O", 0.3092, 0.273, 0.776], ["O", 0.5226, 0.2923, 0.7407], ["Si", 0.0342, 0.6757, 0.6351], ["Si", 0.2059, 0.6534, 0.4923], ["O", 0.1124, 0.6195, 0.1943], ["O", 0.886, 0.1071, 0.0575], ["O", 0.4156, 0.6662, 0.8992], ["Mg", 0.8431, 0.7888, 0.2234], ["O", 0.5749, 0.7935, 0.8256], ["O", 0.4507, 0.25, 0.9489], ["O", 0.567, 0.5708, 0.1591], ["O", 0.103, 0.5925, 0.5494], ["O", 0.6537, 0.6986, 0.5124], ["O", 0.4628, 0.7094, 0.5993], ["O", 0.915, 0.0701, 0.312], ["Si", 0.3692, 0.1992, 0.0509], ["Si", 0.6282, 0.5019, 0.0569], ["O", 0.6009, 0.5385, 0.9247], ["O", 0.7068, 0.7339, 0.217], ["O", 0.0772, 0.623, 0.9611], ["O", 0.5736, 0.7428, 0.0423], ["Si", 0.7588, 0.2977, 0.7822], ["O", 0.1531, 0.7291, 0.3905], ["O", 0.9124, 0.6379, 0.668], ["O", 0.4051, 0.2745, 0.1694], ["O", 0.5013, 0.7462, 0.2612], ["Si", 0.4976, 0.7672, 0.935], ["Si", 0.4436, 0.9537, 0.0965], ["O", 0.2483, 0.202, 0.0326], ["O", 0.3771, 0.8218, 0.4188], ["Si", 0.3782, 0.4836, 0.461], ["O", 0.9425, 0.4956, 0.1705], ["O", 0.3314, 0.4209, 0.568], ["O", 0.0277, 0.792, 0.5794], ["O", 0.4133, 0.0769, 0.0674], ["Mg", 0.6101, 0.2481, 0.0074], ["Si", 0.3788, 0.7947, 0.558], ["O", 0.7542, 0.0012, 0.4797], ["Mg", 0.1592, 0.1885, 0.1632], ["O", 0.9384, 0.6985, 0.0913], ["O", 0.56, 0.9541, 0.1528], ["Si", 0.641, 0.0506, 0.1982], ["O", 0.2638, 0.7387, 0.5844], ["O", 0.5147, 0.0177, 0.4736], ["O", 0.9963, 0.2806, 0.954], ["O", 0.4074, 0.9093, 0.6282], ["O", 0.1036, 0.6619, 0.7535], ["O", 0.918, 0.7471, 0.8662], ["O", 0.8667, 0.8661, 0.3761], ["O", 0.496, 0.5387, 0.4763], ["Si", 0.9645, 0.3782, 0.8639], ["Si", 0.3499, 0.2736, 0.3031], ["Si", 0.9849, 0.6185, 0.1975], ["Si", 0.5818, 0.2092, 0.654], ["O", 0.0677, 0.8414, 0.9931], ["O", 0.6646, 0.1232, 0.0854], ["Mg", 0.4485, 0.441, 0.166], ["Si", 0.5584, 0.6293, 0.5639], ["O", 0.7109, 0.964, 0.8549], ["Mg", 0.7542, 0.0788, 0.9556], ["O", 0.8417, 0.3217, 0.0994], ["Si", 0.9314, 0.2369, 0.0662], ["O", 0.0856, 0.034, 0.1401], ["O", 0.2993, 0.7161, 0.2285], ["O", 0.3623, 0.5049, 0.0496], ["Mg", 0.2718, 0.4091, 0.7145], ["Si", 0.4205, 0.3099, 0.8229], ["O", 0.7059, 0.4152, 0.7841], ["Si", 0.1243, 0.5674, 0.8453], ["O", 0.6167, 0.9073, 0.6426], ["O", 0.7522, 0.5171, 0.0828], ["O", 0.1242, 0.8364, 0.2132], ["O", 0.5888, 0.5654, 0.686], ["O", 0.5822, 0.3826, 0.0837], ["O", 0.7572, 0.6184, 0.8171], ["O", 0.2475, 0.537, 0.8477], ["Si", 0.9998, 0.7267, 0.9692], ["O", 0.5952, 0.1294, 0.3004], ["O", 0.9358, 0.9212, 0.1513], ["O", 0.2907, 0.5776, 0.4289], ["Si", 0.0596, 0.9026, 0.1183], ["Si", 0.9573, 0.0653, 0.1782], ["Mg", 0.9945, 0.7912, 0.4196], ["O", 0.5301, 0.09, 0.6897], ["O", 0.5666, 0.2247, 0.5151], ["O", 0.4109, 0.1836, 0.3773], ["Si", 0.5931, 0.7056, 0.1755], ["O", 0.7419, 0.9872, 0.2456], ["O", 0.7697, 0.8028, 0.7117], ["O", 0.3883, 0.404, 0.3389], ["O", 0.9415, 0.6807, 0.3077], ["Si", 0.1771, 0.7222, 0.2514]]}, "run_times": ["r²SCAN and HSE06 on the channel's crystal in our DFT code (4 atoms): 11 s on 16 vCPUs (Intel Xeon).", "melt, quench and vibrations of the glass with PET-MAD, 6 runs (112 atoms): 4,597 to 8,632 s each on 4 vCPUs (AMD EPYC).", "r²SCAN relaxation of the glass in our DFT code, 6 runs (112 atoms): 106 to 1,488 s each on 16 vCPUs (AMD EPYC, Intel Xeon).", "levels of the glass in our DFT code, once with HSE06 and twice with dielectric-dependent PBE0, 6 runs (112 atoms): 199 to 477 s each on 16 vCPUs (AMD EPYC, Intel Xeon).", "melt and quench of the insulator on the channel with PET-MAD, 10 runs (303 atoms): 813 to 2,478 s each on 16 vCPUs (AMD EPYC, Intel Xeon).", "r²SCAN relaxation of the stack in our DFT code, 10 runs (393 atoms): 374 to 812 s each on 16 vCPUs (AMD EPYC, Intel Xeon)."]}